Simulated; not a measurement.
{"formula": "Ga2AlN3", "space_group": "Imm2", "property": "orbital make-up of the electronic states", "method": {"name": "r²SCAN, with Löwdin's projections of the states", "program": "our DFT code", "known_error": "In our tests on 61 crystals, our DFT code and VASP agreed within 0.05 eV on a centre and 1 point on a share nine times in ten, but another choice of orbitals often changes a share by 10 to 60% of itself, and typically moves a centre by 0.1 eV, or by 0.3 for an early metal's d and 0.7 for a metal's p."}, "notes": ["Our DFT code projects the states on free atoms' orbitals, made orthogonal by Löwdin's method, and our own script averages over energy, so counts and shares are approximate.", "A shell's centre is the mean energy of the middle 80% of its filled states, over all its element's atoms, and its marks are the means around their 10% and 90% points. Its count includes its share of the bonds, so a formally empty shell has one too.", "What a shell has below the lowest energy that is counted, as in the 2s bands of N, O and F, is left out, so its count can be short.", "Energies are from the valence-band top, and states are counted down to −12 eV, or −17 for Ga 4s. A shell may have gaps between its marks, so its centre is a mean and needn't be a level. Weight in a distant band can pull a mark far out, and the centre too.", "The shares of the highest filled and the lowest empty state are means over any states that are degenerate with them. Those within 0.3 eV can differ, since a flatter band nearby can outweigh that state.", "The remaining notes are on the crystal's structure and ground state.", "The gap in r²SCAN is typically 20 to 30% too narrow, by our tests."], "caution": "Some of these results are doubtful; see the notes after them.", "structure": {"cell": {"a": 3.151, "b": 9.452, "c": 4.451}, "sites": [["Ga", "4d", 0, 0.3341, 0], ["Al", "2a", 0, 0, 0.0011], ["N", "2b", 0, 0.5, 0.7377], ["N", "4d", 0, 0.1627, 0.7565]], "relaxed_in": "r²SCAN", "starting_structure": "a calculated one from the Alexandria database"}, "values": {"filled_shells": {"Ga 4s": {"electrons_per_atom": 0.7, "centre_eV": -7.05, "lower_mark_eV": -15.5, "upper_mark_eV": -3.0}, "Ga 4p": {"electrons_per_atom": 1.0, "centre_eV": -3.07, "lower_mark_eV": -5.9, "upper_mark_eV": -1.1}, "Al 3p": {"electrons_per_atom": 0.8, "centre_eV": -3.21, "lower_mark_eV": -6.0, "upper_mark_eV": -1.3}, "N 2p": {"electrons_per_atom": 4.4, "centre_eV": -2.61, "lower_mark_eV": -5.6, "upper_mark_eV": -0.7}}, "shares_within_0.3_eV_of_the_valence_band_top_percent": {"N 2p": 92, "Ga 4p": 3, "the rest": 4}, "shares_within_0.3_eV_of_the_conduction_band_bottom_percent": {"Ga 4s": 34, "N 2p": 7, "Ga 4p": 2, "Al 3p": 1, "the rest": 56}, "shares_of_the_highest_filled_state_percent": {"N 2p": 94, "Ga 4p": 2, "the rest": 4}, "shares_of_the_lowest_empty_state_percent": {"Ga 4s": 38, "N 2p": 2, "the rest": 60}}, "ground_state": {"method": "r²SCAN", "program": "our DFT code", "energy_above_hull_meV_per_atom": 13, "magnetic_order": "none"}, "notes_on_the_results": {"notes": ["The rest of the states lies in shells that aren't named, such as most elements' outer s, or in no orbital, as between the atoms. At the conduction-band bottom it is so large that the named shells are a poor description."]}, "run_times": {"this_property": ["Our DFT code, r²SCAN single point with density of states (6 atoms, 9×9×9 k-mesh, 19×19×19 k-mesh for the density of states): 10 s on 16 vCPUs (AMD EPYC)."]}}